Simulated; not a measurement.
{"formula": "K2BiAlTe4", "space_group": "I-42m", "property": "spin–orbit splittings at the band edges", "method": {"name": "r²SCAN with spin–orbit coupling", "program": "dft", "known_error": "In our tests on 11 semiconductors with no atom heavier than tellurium, r²SCAN's split-off energies were typically 5% under the measured ones (in Carrier and Wei, arXiv:cond-mat/0403409), while its gaps are usually too narrow, and its spin splittings have had only one test against measurement (Sakano et al., arXiv:1205.3005)."}, "notes": ["The bands, and so the gap, were made self-consistent with spin–orbit coupling, with no atom moved.", "Coordinates of k are in the reciprocal axes of the conventional cell.", "The remaining notes are on the crystal's structure and ground state.", "Without spin–orbit coupling, the gap in r²SCAN+rVV10 of a compound of Pb, Bi or Po can be far wider than the real one, as it is in PbTe and Bi₂Te₃.", "With spin–orbit coupling a gap in r²SCAN+rVV10 is usually too narrow, so it needn't be nearer the real one than the gap without."], "values": {"r²SCAN_gap_without_the_coupling_eV": 0.97, "r²SCAN_gap_with_the_coupling_eV": 0.57, "valence_top_at": "near k = (0.02, 0, 0.21)", "conduction_bottom_at": "near k = (0.25, 0, 0.66)", "valence_spin_splitting_meV": 4, "conduction_spin_splitting_meV": 180}, "structure": {"cell": {"a": 8.567, "c": 7.511}, "sites": [["K", "4c", 0, 0.5, 0], ["Bi", "2a", 0, 0, 0], ["Al", "2b", 0, 0, 0.5], ["Te", "8i", 0.1752, 0.1752, 0.2873]], "relaxed_in": "r²SCAN+rVV10", "starting_structure": "a calculated one from the Alexandria database"}, "ground_state": {"method": "r²SCAN+rVV10", "program": "dft", "energy_above_hull_meV_per_atom": 60, "magnetic_order": "none"}, "notes_on_the_results": {"notes": ["Without the coupling, the conduction edge at the zone-boundary point k = (0.5, 0, 0.5) has three levels within 1.68 eV. With it, the second pair of levels there lies 1.03 eV higher than the first, and the third 1.99 eV higher. The closest fit to one threefold level has a split-off energy of 977 meV. That doesn't count as a value, since levels so far apart may be unrelated, and fit by chance.", "Without the coupling, the valence edge isn't a threefold level that lies clear of the other bands, so it gets no split-off energy.", "Spins at the valence edge: the band's two branches lie 3.6 meV apart. The edge lies 0.175 Å⁻¹ from Γ, where time reversal makes them meet, and 298 meV higher than the band there. That is more than the splitting, so the edge has been moved by something else, and no linear coefficient describes it. Close to Γ the band's branches part by 2αk, with α of 0.07 eV Å across [0 0 1] and next to nothing along it, which doesn't count as the edge's.", "Spins at the conduction edge: the band's two branches lie 178 meV apart. The edge is a valley away from the k-points at which time reversal makes them meet, so it has no linear coefficient. Of such points the band comes nearest to the edge at the zone-boundary point k = (0.5, 0, 0.5), 103 meV higher, near which its branches part by 2αk, with α of 1.04 eV Å along [0 0 1] and next to nothing across it."]}, "run_times": {"this_property": ["r²SCAN single point, 2 runs (8 atoms): 7 s (32 k-points) and 12 s (144 k-points) on 4 vCPUs (Intel Xeon).", "r²SCAN single point with band energies, 3 runs (8 atoms, 32 k-points): from 15 s (bands at 38 k-points) to 18 s (bands at 45 k-points) on 4 vCPUs (Intel Xeon), summing to 50 s.", "r²SCAN+SOC single point with band energies (8 atoms, 32 k-points, with a search for the band edges over many further k-points): 42 s on 16 vCPUs (Intel Xeon).", "Together these used 16 vCPU-minutes."]}}